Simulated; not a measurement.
{"step": "CH3CH2I* → CH2CH2I* + H*", "covered_by": "tmm*, 3 in the cell, or 2.9 a nm²", "abbreviations": {"tmm": "trimethylenemethane, C4H6"}, "face": "Ru(0001)", "about": "Part of a network of reactions for the thermal atomic layer deposition of Ru on itself. The slab was cut from the crystal at rev-vdW-DF2's lattice (a = 2.711, c = 4.276 Å), and is 6.4 Å thick, with its lowest 50% of atoms held. In rev-vdW-DF2's tests of this slab with Cl, CO and an adatom, a finer k-mesh than the energies' moved an energy of adsorption by up to 0.01 eV (0.5%), a wider cell (where the site was the same) by 0.01 eV (0.6%), and more held layers by 0.07 eV (3.3%), where the percentages are of those energies' mean size.", "method": "Plane-wave PAW DFT in our DFT code. rev-vdW-DF2 made the structures and vibrations, from starts that learned potentials proposed, and r²SCAN+rVV10, optB88-vdW and RPBE are single points on those structures. optB88-vdW is close kin to rev-vdW-DF2, so their agreement shows little. RPBE has no dispersion, so it binds large fragments too weakly, to the slab and to each other. A star marks what is adsorbed. Energies are electronic, with no zero-point energy unless they say so. PET-MAD ran with D3 dispersion. The slab is Ru64, with its lowest 32 atoms held, in a cell of 1.02 nm² by 25 Å, with a dipole correction. Its k-mesh is 2×2 shifted for structures and 3×3 shifted for energies, which are extrapolated from a Gaussian smearing of 0.2 eV. Each energy had a search for lower electronic states. rev-vdW-DF2's also tested for a magnet, and the other methods have spin only where it found one. In a bond or a structure the slab's atoms are marked (s) and the layer's (l), and z is from the slab's highest atom under the layer alone. Atoms count as bonded within 1.22 times the sum of their covalent radii plus 0.1 Å, and hollows of different stacking aren't told apart. Wavenumbers are with the slab held still, so by the reduced mass the stretch of a bond to one of its atoms is too low, by up to about half where that atom is much the lighter. The layer is held still too, so the stretch of a heavy atom's bond to one of its light atoms can be several times too low. The layer's copies are spectators, and whatever the equation names is added to them. Every structure has that same count, which stay whole on the slab but are arranged anew, and its energy is taken against the layer alone, as its own search arranged it, which needn't be the lowest way. What is added can squeeze the spectators into the rest of a small cell, which can cost more than on a wide face at this coverage. Only a metal atom that is added, bare or in a complex, may bond to spectators, and not if one of its ligands is their like. Any other bond to one counts as another species, and so as another step. Whether such a layer would form, or last at a process's temperature, isn't tested here. Each reactant and product is at its lowest found, in a cell of its own with the whole layer.", "the_layer_alone_in_rev-vdW-DF2": {"copies_by_their_bonds": {"C to 1 Ru (×3)": 2, "C to 1 Ru (×4)": 1}}, "search": "The learned potential PET-MAD began 18 scans and 40 guesses with the bonds half made, tried tops in 112 further arrangements of the spectators, and refined the lowest. DFT tried 3 of its lowest paths, and a lower one may exist. Moves between sites, of the spectators too, are taken to be faster than the step.", "known_errors": ["Against 15 barriers of small molecules on Ru, Rh, Ir and NiAl, derived from measurements (three are those of functionals that match molecular beams, one of them RPBE), the mean absolute error was 0.41 eV (46% of the mean size) in rev-vdW-DF2, 0.50 (55%) in r²SCAN+rVV10, 0.35 (39%) in optB88-vdW and 0.16 (18%) in RPBE. On average rev-vdW-DF2 put the 7 from the gas 0.56 eV (77%) too low, the 5 splittings on the surface 0.29 eV (31%) too low and the 3 recombinations 0.28 eV (22%) too high. In rev-vdW-DF2, 29 differences between them of over 0.2 eV (0.87 on average) were 58% off, and 86% had the right sign. So rev-vdW-DF2 missed our pass mark (0.2 eV and 25%, with differences under 50% off and 85% right in sign). RPBE met it. Trends between faces are barely tested. No measured case had a halogen, a precursor or a large ligand, or was on Mo or a silicide.", "That check is of clean faces. Among spectators only two values were checked, water's binding among O on Ru and CO's barrier to burning among O on Rh (with 0.44 of a layer, against the measured 0.5), and the mean absolute error was 0.18 eV (20% of the mean size) in rev-vdW-DF2, 0.33 (37%) in r²SCAN+rVV10, 0.18 (21%) in optB88-vdW and 0.27 (30%) in RPBE. These are too few for a pass.", "A lower arrangement may exist. A fragment that is no step's reactant has seldom had such a start.", "Of 161 random states and tops on covered faces, a search twice as long from another seed found one lower by over 0.1 eV for 29 (18%), by 1.12 eV at most, and only a higher one for 25. It found one for 1 of the 2 that had none.", "In 14 random cases with no spin in the narrower cells, VASP's r²SCAN+rVV10 gave the saddles' heights over their two ends within 0.008 eV of this program's on average (1.0% of their mean size), and 0.04 eV at worst."], "outcome": "The top is a saddle that was converged on DFT's forces, with a negative curvature along its mode. DFT relaxations from its two sides gave the structures before and after it. Those could stop at 0.05 eV/Å, so either may be a shelf and no true minimum.", "top_above_the_reactants_eV": {"covered": {"rev-vdW-DF2": 0.87, "r²SCAN+rVV10": 0.72, "optB88-vdW": 1.15, "RPBE": 2.35, "range": "1.63 eV, 128% of their mean size (0.43 eV without RPBE)"}, "clean": {"rev-vdW-DF2": 0.1, "r²SCAN+rVV10": 0.13, "optB88-vdW": 0.11, "RPBE": 0.17}}, "top_above_the_free_molecule_eV": {"covered": {"rev-vdW-DF2": 0.51, "r²SCAN+rVV10": 0.32, "optB88-vdW": 0.68, "RPBE": 2.48, "range": "2.16 eV, 217% of their mean size (0.36 eV without RPBE)", "signs": "agree"}, "clean": {"rev-vdW-DF2": -1.33, "r²SCAN+rVV10": -1.51, "optB88-vdW": -1.28, "RPBE": -0.28}}, "top_above_the_products_eV": {"covered": {"rev-vdW-DF2": 0.29, "r²SCAN+rVV10": 0.34, "optB88-vdW": 0.28, "RPBE": 0.52, "range": "0.24 eV, 67% of their mean size (0.06 eV without RPBE)"}}, "reaction_energy_eV": {"covered": {"rev-vdW-DF2": 0.58, "r²SCAN+rVV10": 0.37, "optB88-vdW": 0.88, "RPBE": 1.83, "range": "1.46 eV, 160% of their mean size (0.51 eV without RPBE)", "signs": "agree"}}, "rise_of_the_top_from_the_clean_face_eV": {"rev-vdW-DF2": 1.84, "r²SCAN+rVV10": 1.83, "optB88-vdW": 1.97, "RPBE": 2.76, "range": "0.93 eV, 44% of their mean size (0.14 eV without RPBE)", "signs": "agree"}, "rates": {"about": "By transition-state theory, at kT/h over the highest in free energy of the top and the two sides, with no tunnelling, diffusion or count of equivalent paths. Where two fragments meet, a constant is per site, and is to be multiplied by both coverages. The adsorbate's atoms vibrate harmonically on a rigid slab, with imaginary modes and those under 50 cm⁻¹ raised to that, which understates the entropy of what is loosely bound. They leave out the layer's own vibrations and the entropy of its arrangements.", "°C": [200, 300, 400], "forward": {"rev-vdW-DF2_zero_point_change_to_the_top_eV": -0.19, "rev-vdW-DF2_prefactor_over_the_top_at_300_°C_per_s": "3.2e+11", "log10_rate_constant_per_s": {"rev-vdW-DF2": [4.2, 5.5, 6.5], "r²SCAN+rVV10": [5.8, 6.8, 7.6], "optB88-vdW": [1.2, 3.0, 4.3], "RPBE": [-11.6, -7.5, -4.6], "range": [17.4, 14.3, 12.2], "range_without_RPBE": [4.6, 3.8, 3.3]}}, "backward": {"rev-vdW-DF2_zero_point_change_to_the_top_eV": 0.02, "rev-vdW-DF2_prefactor_over_the_top_at_300_°C_per_s": "7.9e+12", "log10_rate_constant_per_s": {"rev-vdW-DF2": [9.6, 10.2, 10.7], "r²SCAN+rVV10": [9.0, 9.7, 10.3], "optB88-vdW": [9.7, 10.3, 10.8], "RPBE": [7.2, 8.2, 9.0], "range": [2.5, 2.1, 1.8], "range_without_RPBE": [0.7, 0.6, 0.5]}}, "from_the_gas": {"about": "Of an ideal gas that is trapped at every collision, and then either leaves or takes this step, on 15 sites a nm². It assumes a free way to where the path begins, which may be a ready hole in the layer, so the real chance may be orders of magnitude lower.", "collisions_per_site_and_s_at_10_Pa": [6500.0, 5900.0, 5400.0], "log10_chance_per_collision_if_the_way_in_is_free": {"rev-vdW-DF2": [-8.8, -8.0, -7.3], "r²SCAN+rVV10": [-6.7, -6.2, -5.8], "optB88-vdW": [-10.6, -9.5, -8.6], "RPBE": [-29.8, -25.3, -22.0], "range": [23.1, 19.1, 16.2], "range_without_RPBE": [3.9, 3.3, 2.8]}}}, "in_rev-vdW-DF2": {"apart": {"CH3CH2I*": "it lies clear of the slab", "CH2CH2I*": "C to 3 Ru; H to 1 Ru (×2)", "H*": "H to 3 Ru"}, "along_the_path": {"before": {"eV_against_the_top_on_the_structures_mesh": -0.9, "parting_C1–H4_Å": 1.1, "bonded": "I to 3 Ru"}, "top": {"eV_against_the_top_on_the_structures_mesh": 0.0, "parting_C1–H4_Å": 1.48, "bonded": "H to 1 Ru; I to 3 Ru"}, "after": {"eV_against_the_top_on_the_structures_mesh": -1.02, "parting_C1–H4_Å": 3.43, "bonded": "H to 1 Ru; I to 3 Ru"}}, "at_the_top": {"bonds_to_the_slab_Å": {"H4–Ru(s)": [1.94], "I8–Ru(s)": [2.65, 2.67, 2.75]}, "own_bonds_Å": {"C1–H2": 1.09, "C1–H3": 1.09, "C1–C5": 1.39, "C5–H6": 1.09, "C5–H7": 1.09}, "bader_charge_e": -0.16, "bader_charges_e": {"C1": -0.03, "H2": 0.03, "H3": 0.02, "H4": -0.07, "C5": -0.1, "H6": 0.02, "H7": 0.02, "I8": -0.05}, "work_function_eV": {"the_layer_alone": 4.04, "with_it": 3.97}, "wavenumbers_cm-1": "1026i 62 96 117 141 174 213 219 310 427 716 803 837 945 1075 1180 1245 1281 1407 1495 3038 3047 3119 3143", "to_the_nearest_spectators_Å": ["I8–H(l) 2.41", "I8–C(l) 3.09", "I8–H(l) 3.19"], "structure_Å": "C1 0.00 0.00 3.40; H2 -1.07 -0.21 3.48; H3 0.26 1.06 3.38; H4 0.01 -0.18 1.94; C5 0.83 -0.81 4.17; H6 0.50 -1.80 4.51; H7 1.77 -0.45 4.57; I8 2.40 -1.83 2.11; Ru(s) -0.18 -0.27 0.01; Ru(s) 3.85 -2.62 -0.09; Ru(s) 2.51 -0.30 -0.07; Ru(s) 1.13 -2.64 -0.07; H(l) 4.56 -0.90 2.62; C(l) 2.73 -4.89 2.13; H(l) 2.94 1.30 2.45"}}, "notes": ["CH3CH2I* is bound differently on the clean face (I to 3 Ru), so the two faces' values are of unlike states.", "On the clean face, the saddle's mode hardly changes the reacting C–H distance, so it's mainly another motion, such as a turn, a slide or an approach to the slab.", "Past the top further bonds part, to give C2H4* + H* + I*, so the path doesn't end at the equation's products.", "In RPBE the reactant lies above the free molecule at this structure, so barriers and rates from that state mean little there."], "doubts": ["Some of these results are doubtful; see the notes after them."], "notes_on_the_results": {"doubts": ["In rev-vdW-DF2 2 of 5 starts of CH2CH2I* didn't stay as they were. The lowest of those became C2H4* + I*, 0.56 eV below the given state, which may be short-lived."]}, "run_times": ["a search for a fragment's layers with the learned potential PET-MAD (124 atoms): 1,843 s on 16 vCPUs (AMD EPYC).", "anneals by molecular dynamics, and relaxations with a learned potential, and not DFT (94 atoms): 102 s on one shared H100.", "relaxations with a learned potential, and not DFT (94 atoms): 1 s on one shared H100.", "rev-vdW-DF2 relaxation of a slab in our DFT code, 4 runs (94 atoms): 94 to 155 s each on 16 vCPUs (AMD EPYC).", "rev-vdW-DF2 single point on a slab in our DFT code, with a search for lower electronic states, 3 runs (94 to 102 atoms): 31 to 469 s each on 16 vCPUs (AMD EPYC).", "a search for a fragment's poses with the learned potential PET-MAD (72 atoms): 176 s on 16 vCPUs (AMD EPYC).", "a search for a step's saddles with the learned potential PET-MAD, 2 runs (72 to 102 atoms): 587 to 3,063 s each on 16 vCPUs (AMD EPYC, Intel Xeon).", "a search for a fragment's poses among spectators with the learned potential PET-MAD (102 atoms): 589 s on 16 vCPUs (Intel Xeon).", "rev-vdW-DF2 search for a saddle and its ends in our DFT code, with the learned potential PET-MAD choosing the steps (102 atoms): 1,726 s on 16 vCPUs (Intel Xeon).", "r²SCAN+rVV10 single point on a slab in our DFT code, with a search for lower electronic states, 2 runs (94 to 102 atoms): 135 to 300 s each on 16 vCPUs (AMD EPYC, Intel Xeon).", "optB88-vdW single point on a slab in our DFT code, with a search for lower electronic states, 2 runs (94 to 102 atoms): 66 to 70 s each on 16 vCPUs (AMD EPYC).", "RPBE single point on a slab in our DFT code, with a search for lower electronic states, 2 runs (94 to 102 atoms): 39 to 74 s each on 16 vCPUs (AMD EPYC).", "rev-vdW-DF2 force constants of an adsorbate by finite differences in our DFT code, 2 runs (102 atoms): 548 to 865 s each on 16 vCPUs (Intel Xeon)."]}